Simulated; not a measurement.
{"formula": "Se", "space_group": "P3_121", "property": "refractive index and optical absorption", "method": {"name": "r²SCAN+rVV10 by independent particles, moved to HSE06's gap, without excitons, local fields, phonons or spin–orbit coupling", "program": "dft", "known_error": "In our tests on 54 crystals with direct gaps over 1.2 eV, it missed the refractive index measured below the gap by 3% on average, while Abbe numbers were about a quarter too high, and absorption near the edge was often only half the measured."}, "notes": ["Local fields would lower the index and the absorption most for light polarised perpendicular to its chains.", "The onsets share the error of HSE06's gap. In our tests on 150 semiconductors to which it gave 1 to 4 eV, HSE06 missed the measured gap by 0.3 eV on average, and was up to about 1 eV too narrow in ionic ones.", "Coordinates of k are in the reciprocal axes of the conventional cell."], "caution": "The crystal's structure or ground state is in some doubt; see the notes after the results.", "values": {"refractive_index_at_long_wavelengths": 3.21, "electronic_permittivity": 10.3, "refractive_index_at_589_nm": 4.14, "refractive_index_at_589_nm_by_polarisation": {"across c": 3.75, "along c": 4.84}, "birefringence_at_long_wavelengths": 0.621, "birefringence_at_589_nm": 1.095, "abbe_number": null, "onset_of_direct_absorption_at_1_per_μm_eV": 1.73, "onset_above_band_gap_eV": 0.16, "onset_of_direct_absorption_at_10_per_μm_eV": 2.09, "direct_absorption_at_589_nm_per_μm": 11, "efficiency_of_an_ideal_solar_cell_0.5_μm_thick_by_direct_absorption_percent": 24.9}, "measured": ["Measured: electronic permittivity 7.7 (trigonal, in the basal plane).", "Measured: electronic permittivity 12.8 (trigonal, along c).", "Measured: electronic permittivity 11.6 (gray (trigonal), along c, high frequency).", "Measured: refractive index 2.78 (trigonal, in the basal plane, 300 K, from 9 to 23 um).", "Measured: refractive index 3 (trigonal, single crystal, at 589 nm, in the basal plane).", "Measured: refractive index 3.61 (single crystal, at 1060 nm, along c, 293 K).", "Measured: refractive index 2.79 (single crystal, at 1060 nm, in the basal plane, 293 K).", "Measured: refractive index 2.737 (trigonal, class 32, single crystal, at 1150 nm, in the basal plane).", "Measured: refractive index 3.41 (trigonal, single crystal, at 10600 nm, along c, 296 K).", "Measured: refractive index 2.79 (trigonal, single crystal, at 1060 nm, in the basal plane, 296 K).", "Measured: refractive index 3.7 (hexagonal, at 4000 nm, along c).", "Measured: size of the birefringence 1.04 (trigonal)."], "structure": {"cell": {"a": 4.299, "c": 5.036}, "sites": [["Se", "3a", 0.2282, 0, "1/3"]], "relaxed_in": "r²SCAN+rVV10", "starting_structure": "a measured one from the Crystallography Open Database"}, "ground_state": {"method": "r²SCAN+rVV10", "program": "dft", "energy_above_hull_meV_per_atom": 0, "magnetic_order": "none"}, "notes_on_the_results": {"notes": ["Every transition is moved up by 0.52 eV, which makes the least direct gap 1.73 eV, as in HSE06. The band gap in HSE06 is 1.57 eV, and without phonons nothing is absorbed between the two.", "The transition across r²SCAN+rVV10's least direct gap, at a point near k = (0.35, 0.3, 0.5), is allowed: its Kane energy 2|p|²/m is 1.5 eV, as a mean over polarisations (2.2 across c and 0.06 along c).", "Some polarisation reaches 1 per μm at 1.73 eV, and at 1.88 eV all of them do, a spread of 0.15 eV. By axis, it is first reached at 1.73 eV across c and 1.88 eV along c.", "Up to 9 eV, the mean ε₂, smoothed, has peaks of 6.8 at 2.3 eV, 23 at 3.7 eV and 5.1 at 7.8 eV.", "Light of 589 nm lies above the direct gap, so the index there is the real part of a complex one, which we haven't tested and which can change fast with the wavelength. The mean index doesn't rise from 656 nm to 486, where it is 3.91 and 3.69, so it has no Abbe number.", "Sunlight (AM1.5G) offers 26.5 mA/cm² above the band gap of 1.57 eV, of which a film 500 nm thick on a mirror, with no reflection at its front, absorbs 21.3. With only the radiative loss of a perfect absorber with that gap, a film's efficiency would be 24.9%.", "The remaining notes are on the crystal's structure and ground state.", "At its size, the gap in r²SCAN+rVV10 is typically 20 to 40% too narrow, by our tests, and can be under half the real one."]}, "run_times": {"this_property": ["HSE06 single point with band energies (3 atoms, 243 k-points, bands at 5 k-points): 28 s on 16 vCPUs (AMD EPYC).", "r²SCAN+rVV10 single point with independent-particle optics, 2 runs (3 atoms, 288 k-points): 7 s (1 k-point for the optics, 6 empty bands) and 64 s (16 empty bands) on 4 vCPUs (AMD EPYC).", "Together these used 12 vCPU-minutes."]}}